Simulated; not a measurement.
{"conductor": "RuAl (CsCl type)", "boundary": "Σ3 (112)[1-10] symmetric tilt boundary", "disorientation_deg": 60.0, "guest": "Cl in place of Ru", "series": ["The resistance that guests add to the Σ3 (112)[1-10] symmetric tilt boundary of RuAl (CsCl type)", "The resistance that Cl adds to conductors' grain boundaries"], "method": "Landauer transmission at zero bias between two semi-infinite perfect crystals, from plane-wave PAW DFT in our DFT code, in r²SCAN, PBEsol and LAK (the meta-GGA of Lebeda, Aschebrock and Kümmel), all on one structure. The junction's potential comes from a slab of 78 atoms, with about 15 Å or more of each crystal, k-points that span 38 Å or more, a Gaussian smearing of 0.1 eV and no search for lower electronic states. Each crystal's potential comes from a bulk run of its own. The plane waves fade out smoothly around 450 eV in r²SCAN, 390 eV in PBEsol and 570 eV in LAK. The conductance per area, G, is averaged over the electrons' energies at 300 K, with the atoms at rest, and is summed over 896 inequivalent k-points in r²SCAN, which the program refined. With G₁ and G₂ the perfect crystals' ballistic conductances, the specific resistance is 1/G − (1/G₁ + 1/G₂)/2, a formula that takes the arriving electrons' directions to be randomised. 1 fΩ m² is 10⁻¹⁵ Ω m². Those sizes and methods are of the cell with 4.59 guests per nm². The clean boundary has the same cutoffs, in its own repeat.", "structure_found_by": "The clean boundary is flat, ordered and at 0 K. 1,492 trials on interatomic potentials, ranked by the learned potential PET-MAD, proposed its forms, at the crystal's own composition. r²SCAN relaxed the best in a periodic bicrystal, whose boundaries are about 14 Å apart, and this is the lowest that ended soundly, or the simplest that ties with it. It was then set between two perfect crystals at r²SCAN's lattice, which were held at the offset of that bicrystal's grains, and r²SCAN relaxed the 18 Å between them again, in a slab with about 7 Å or more of each. At 1.15 guests per nm², a learned potential proposed the guest's sites, r²SCAN relaxed 5 of them, and the lowest sound one was taken. Each denser cell starts from that site in a smaller repeat, with no new search, so it needn't be the lowest form at its coverage, and whether it would form wasn't calculated. Every cell was relaxed as a bicrystal with guests at one of its two boundaries, whose grains could part and slide, and then between perfect crystals as the clean one was. The guests are an ordered array, and not a random one. The dilute guest had no moment over 0.1 μB, so no cell has spin.", "tests": "On 15 ordered grain boundaries in 11 conductors, 25 Å of each crystal in the slab changed the resistance by at most 0.5%. Relaxing a region about 10 Å thicker around each of those boundaries changed its resistance by at most 2%. As a second code, SIESTA with TBtrans repeated 200 of our smaller ordered boundaries in PBEsol, on the same structures and by the same formula. Of those, 95 had a guest, and 183 were drawn at random. It gave no result on 2 more. Our DFT code's whole resistance differed from SIESTA's by a median 1.3%, and by at most 20%. In seven null tests, in which the guest was the host's own atom in a shaken supercell, the resistance came within 1.5% of the clean boundary's, and our margin for a real change is twice that. Without the refined run, what the guests add in the main method moved by a median 0.2% of the clean boundary's resistance, and by at most 3%, in 51 cells of 19 cases. A null test at copper's coherent twin was then 3.6% off, so without that run the margin is 7% at a boundary that reflects under a tenth.", "lab_check": "We found no usable measurement of what a known amount of an impurity adds to a boundary's resistance. On elemental metals' clean boundaries this method missed its lab check, as in earlier studies, since real polycrystals resisted up to several times as much.", "the_dilute_site": {"about": "In r²SCAN, PBEsol and RPBE, on r²SCAN's structures, scaled to each method's lattice, at a fixed length and at 0 K. A negative energy favours the boundary over the guest's lowest such site in the bulk. In 20 tests, twice the area moved such an energy by about 0.04 eV on average (3 to 6% of the mean size), and by 0.2 eV at most. The lab check above isn't of these energies.", "sort": "in place of Ru", "distance_from_the_boundary's_plane_A": 1.2, "segregation_energy_eV": {"r²SCAN": -0.88, "PBEsol": -0.92, "RPBE": -0.83}}, "by_coverage": [{"guests_per_nm2": 1.15, "guests'_spacing_along_their_rows_and_between_those_A": [9.9, 8.8], "doubts": ["Some of these results are doubtful; see the notes after them."], "results": {"r²SCAN": {"specific_resistance_fOhm_m2": 1.01, "conductance_per_fOhm_m2": 0.5747, "perfect_crystal's_ballistic_conductance_per_fOhm_m2": 1.36, "percent_of_channels_reflected": 57.8, "program's_estimate_of_the_k_sum's_error_in_the_conductance_percent": 0.8}, "PBEsol": {"specific_resistance_fOhm_m2": 0.938, "conductance_per_fOhm_m2": 0.5986, "perfect_crystal's_ballistic_conductance_per_fOhm_m2": 1.37, "percent_of_channels_reflected": 56.2, "program's_estimate_of_the_k_sum's_error_in_the_conductance_percent": 0.8}, "LAK": {"specific_resistance_fOhm_m2": 1.08, "conductance_per_fOhm_m2": 0.5511, "perfect_crystal's_ballistic_conductance_per_fOhm_m2": 1.36, "percent_of_channels_reflected": 59.6, "program's_estimate_of_the_k_sum's_error_in_the_conductance_percent": 0.7}}, "clean_boundary's_specific_resistance_fOhm_m2": {"r²SCAN": 0.655, "PBEsol": 0.622, "LAK": 0.697}, "added_resistance_fOhm_m2": {"r²SCAN": 0.35, "PBEsol": 0.316, "LAK": 0.384}, "added_as_percent_of_the_clean": {"r²SCAN": 53, "PBEsol": 51, "LAK": 55}, "agreement": "All 3 methods with a value have it raise the resistance, by 51% to 55%.", "in_r²SCAN": {"guest's_neighbours_within_1.25_times_its_shortest_bonds_A": {"Ru": [2.42, 2.68, 2.68], "Al": [2.43, 2.68, 2.68, 2.77, 2.97, 2.97, 2.97]}, "widening_over_the_clean_boundary_A": 0.04, "grains'_slide_from_the_start_A": 0.01, "largest_change_in_a_distance_under_3.5_A_from_the_start_A": 0.02, "guest's_Bader_charge_e": -0.85}, "notes_on_the_results": {"doubts": ["In r²SCAN and PBEsol and LAK this cell or the clean one lacks the second, refined self-consistent run, so their difference is less sure."]}}, {"guests_per_nm2": 2.29, "guests'_spacing_along_their_rows_and_between_those_A": [6.7, 6.5], "doubts": ["Some of these results are doubtful; see the notes after them."], "results": {"r²SCAN": {"specific_resistance_fOhm_m2": 1.44, "conductance_per_fOhm_m2": 0.4595, "perfect_crystal's_ballistic_conductance_per_fOhm_m2": 1.37, "percent_of_channels_reflected": 66.4, "program's_estimate_of_the_k_sum's_error_in_the_conductance_percent": 0.6}, "PBEsol": {"specific_resistance_fOhm_m2": 1.31, "conductance_per_fOhm_m2": 0.4889, "perfect_crystal's_ballistic_conductance_per_fOhm_m2": 1.37, "percent_of_channels_reflected": 64.2, "program's_estimate_of_the_k_sum's_error_in_the_conductance_percent": 0.8}, "LAK": {"specific_resistance_fOhm_m2": 1.59, "conductance_per_fOhm_m2": 0.4299, "perfect_crystal's_ballistic_conductance_per_fOhm_m2": 1.37, "percent_of_channels_reflected": 68.5, "program's_estimate_of_the_k_sum's_error_in_the_conductance_percent": 0.6}}, "clean_boundary's_specific_resistance_fOhm_m2": {"r²SCAN": 0.655, "PBEsol": 0.622, "LAK": 0.697}, "added_resistance_fOhm_m2": {"r²SCAN": 0.79, "PBEsol": 0.692, "LAK": 0.897}, "added_as_percent_of_the_clean": {"r²SCAN": 121, "PBEsol": 111, "LAK": 129}, "agreement": "All 3 methods with a value have it raise the resistance, by 111% to 129%.", "in_r²SCAN": {"guest's_neighbours_within_1.25_times_its_shortest_bonds_A": {"Ru": [2.36, 2.81, 2.82], "Al": [2.42, 2.66, 2.67, 2.85, 2.93, 2.94, 2.98]}, "widening_over_the_clean_boundary_A": 0.08, "grains'_slide_from_the_start_A": 0.06, "largest_change_in_a_distance_under_3.5_A_from_the_start_A": 0.43, "guest's_Bader_charge_e": -0.86}, "notes_on_the_results": {"doubts": ["In r²SCAN and PBEsol and LAK this cell or the clean one lacks the second, refined self-consistent run, so their difference is less sure."]}}, {"guests_per_nm2": 4.59, "guests'_spacing_along_their_rows_and_between_those_A": [4.2, 5.2], "doubts": ["Some of these results are doubtful; see the notes after them."], "results": {"r²SCAN": {"specific_resistance_fOhm_m2": 3.1, "conductance_per_fOhm_m2": 0.2612, "perfect_crystal's_ballistic_conductance_per_fOhm_m2": 1.37, "percent_of_channels_reflected": 80.9, "program's_estimate_of_the_k_sum's_error_in_the_conductance_percent": 0.8}, "PBEsol": {"specific_resistance_fOhm_m2": 2.75, "conductance_per_fOhm_m2": 0.2872, "perfect_crystal's_ballistic_conductance_per_fOhm_m2": 1.37, "percent_of_channels_reflected": 79.0, "program's_estimate_of_the_k_sum's_error_in_the_conductance_percent": 0.8}, "LAK": {"specific_resistance_fOhm_m2": 3.42, "conductance_per_fOhm_m2": 0.2411, "perfect_crystal's_ballistic_conductance_per_fOhm_m2": 1.36, "percent_of_channels_reflected": 82.3, "program's_estimate_of_the_k_sum's_error_in_the_conductance_percent": 0.9}}, "clean_boundary's_specific_resistance_fOhm_m2": {"r²SCAN": 0.655, "PBEsol": 0.622, "LAK": 0.697}, "added_resistance_fOhm_m2": {"r²SCAN": 2.44, "PBEsol": 2.13, "LAK": 2.72}, "added_as_percent_of_the_clean": {"r²SCAN": 373, "PBEsol": 342, "LAK": 390}, "agreement": "All 3 methods with a value have it raise the resistance, by 342% to 390%.", "in_r²SCAN": {"guest's_neighbours_within_1.25_times_its_shortest_bonds_A": {"Al": [2.46, 2.6, 2.6, 2.71, 2.74, 3.06, 3.06], "Ru": [2.48, 2.62, 2.62]}, "widening_over_the_clean_boundary_A": 0.15, "grains'_slide_from_the_start_A": 0.28, "largest_change_in_a_distance_under_3.5_A_from_the_start_A": 0.31, "guest's_Bader_charge_e": -0.9}, "notes_on_the_results": {"doubts": ["In r²SCAN and PBEsol and LAK this cell or the clean one lacks the second, refined self-consistent run, so their difference is less sure."]}}], "the_boundary": {"about": "In r²SCAN, for the clean boundary in the periodic bicrystal. A bond joins unlike atoms within 3.23 Å. An atom is disturbed if its neighbours lie, as a root mean square, over a tenth of the shortest bond from their places in either grain.", "lattice_constants_A": [2.983, 2.983, 2.983], "energy_J_m2": 0.633, "excess_volume_A3_per_A2": 0.14, "repeat's_area_A2": 21.8, "the_boundary's_plane_is": "a mirror", "disturbed_atoms_per_nm2": 27.5, "net_bonds_missing_per_nm2": 9.2, "shortest_distances_A": {"bicrystal": {"Al–Al": 2.72, "Al–Ru": 2.53, "Ru–Ru": 2.51}, "bulk": {"Al–Al": 2.98, "Al–Ru": 2.58, "Ru–Ru": 2.98}}}, "structure_at_4.59_guests_per_nm2": {"guest's_place_among_the_atoms_between_counted_from_0": 13, "repeat_in_the_plane_A": [[4.2186, 0.0, 0.0], [0.0, 5.1668, 0.0]], "lower_crystal": {"fills_the_heights_below_A": 4.315, "vectors_A": [[4.2186, 0.0, 0.0], [0.0, 5.1668, 0.0], [-2.1093, 1.7223, 1.2178]], "atoms_A": [["Ru", 1.055, 3.477, 7.359], ["Al", 1.055, 4.338, 9.795]]}, "atoms_between_A": [["Al", 1.055, 2.608, 4.912], ["Ru", 1.055, 0.031, 4.926], ["Al", 3.164, 4.34, 6.147], ["Ru", 3.164, 1.751, 6.141], ["Ru", 1.055, 3.475, 7.326], ["Al", 1.055, 0.896, 7.375], ["Al", 3.164, 2.632, 8.581], ["Ru", 3.164, 0.032, 8.617], ["Al", 1.055, 4.354, 9.686], ["Ru", 1.055, 1.824, 9.842], ["Al", 3.164, 0.894, 10.934], ["Ru", 3.164, 3.414, 11.25], ["Al", 1.055, 1.974, 12.311], ["Cl", 1.054, 4.43, 12.428], ["Ru", 3.164, 1.516, 13.634], ["Al", 3.164, 3.988, 13.884], ["Ru", 1.055, 5.0, 14.843], ["Al", 1.055, 2.376, 15.029], ["Al", 3.164, 0.616, 16.179], ["Ru", 3.164, 3.2, 16.187], ["Al", 1.055, 4.072, 17.356], ["Ru", 1.055, 1.462, 17.38], ["Al", 3.164, 2.31, 18.604], ["Ru", 3.164, 4.893, 18.606], ["Ru", 1.055, 3.185, 19.813], ["Al", 1.055, 0.604, 19.81], ["Al", 3.164, 4.048, 21.037], ["Ru", 3.164, 1.464, 21.038], ["Al", 1.055, 2.332, 22.251], ["Ru", 1.055, 4.916, 22.252]], "upper_crystal": {"fills_the_heights_above_A": 22.863, "vectors_A": [[-4.2186, 0.0, 0.0], [0.0, -5.1668, 0.0], [2.1093, -1.7223, 1.2178]], "atoms_A": [["Ru", 3.164, 1.473, 21.036], ["Al", 3.164, 0.612, 23.472]]}}, "run_times": ["r²SCAN relaxation between two leads, in our DFT code, 4 runs (54 to 216 atoms): 10 to 17 s each on one H200.", "r²SCAN relaxation of a bicrystal and its third vector, in our DFT code, 4 runs (88 to 176 atoms): 8 to 15 s each on one H200.", "r²SCAN transmission in our DFT code (312 atoms): 213 s on one H100.", "PBEsol transmission in our DFT code (312 atoms): 235 s on one H100.", "LAK transmission in our DFT code (312 atoms): 323 s on one H100.", "r²SCAN transmission in our DFT code, 3 runs (78 to 156 atoms): 172 to 5,269 s each on 32 vCPUs (AMD EPYC, Intel Xeon).", "PBEsol transmission in our DFT code, 3 runs (78 to 156 atoms): 424 to 2,316 s each on 32 vCPUs (Intel Xeon).", "LAK transmission in our DFT code, 3 runs (78 to 156 atoms): 343 to 4,007 s each on 32 vCPUs (AMD EPYC, Intel Xeon).", "r²SCAN relaxation of a bicrystal and its third vector, in our DFT code, 2 runs (44 atoms): 29 to 71 s each on 16 vCPUs (AMD EPYC)."]}